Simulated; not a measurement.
{"formula": "C4H4N8O2", "space_group": "P2_1/c", "property": "spin–orbit splittings at the band edges", "method": {"name": "r²SCAN with spin–orbit coupling", "program": "dft", "known_error": "In our tests on 11 semiconductors with no atom heavier than tellurium, r²SCAN's split-off energies were typically 5% under the measured ones (in Carrier and Wei, arXiv:cond-mat/0403409), while its gaps are usually too narrow, and its spin splittings have had only one test against measurement (Sakano et al., arXiv:1205.3005)."}, "notes": ["The bands, and so the gap, were made self-consistent with spin–orbit coupling, with no atom moved.", "The crystal has an inversion, which with time reversal keeps every level twofold, so no band's spins are split.", "Coordinates of k are in the reciprocal axes of the conventional cell.", "The remaining notes are on the crystal's structure and ground state.", "In a crystal of molecules, the gap in r²SCAN+rVV10 was typically 35 to 45% narrower than by G₀W₀ in our tests."], "values": {"r²SCAN_gap_without_the_coupling_eV": 2.37, "r²SCAN_gap_with_the_coupling_eV": 2.38, "valence_top_at": "near k = (0, 0.42, 0)", "conduction_bottom_at": "zone-boundary point k = (0.5, 0, 0)", "valence_spin_splitting_meV": 0, "valence_spin_splitting_coefficient_α_eV_Å": 0, "conduction_spin_splitting_meV": 0, "conduction_spin_splitting_coefficient_α_eV_Å": 0}, "structure": {"cell": {"a": 7.575, "b": 6.288, "c": 7.656, "beta": 108.13}, "sites": [["C", "4e", 0.2151, 0.1411, 0.1578], ["C", "4e", 0.2774, 0.706, 0.6208], ["H", "4e", 0.0051, 0.0486, 0.2706], ["H", "4e", 0.3381, 0.6527, 0.0845], ["O", "4e", 0.2179, 0.1652, 0.6558], ["N", "4e", 0.1074, 0.0039, 0.2171], ["N", "4e", 0.1448, 0.7052, 0.694], ["N", "4e", 0.3281, -0.0008, 0.0958], ["N", "4e", 0.4588, 0.0744, 0.0251]], "relaxed_in": "r²SCAN+rVV10", "starting_structure": "a measured one from the Crystallography Open Database"}, "ground_state": {"method": "r²SCAN+rVV10", "program": "dft", "energy_above_hull_meV_per_atom": 351, "magnetic_order": "none"}, "notes_on_the_results": {"notes": ["Without the coupling, neither edge is a threefold level that lies clear of the other bands, so no split-off energy is given."]}, "run_times": {"this_property": ["r²SCAN single point (36 atoms, 30 k-points): 11 s on 4 vCPUs (AMD EPYC).", "r²SCAN single point (36 atoms, 120 k-points): 8 s on 16 vCPUs (AMD EPYC).", "r²SCAN single point with band energies, 3 runs (36 atoms, 30 k-points): from 6 s (bands at 38 k-points) to 11 s (bands at 93 k-points) on 16 vCPUs (AMD EPYC), summing to 26 s.", "r²SCAN+SOC single point with band energies (36 atoms, 30 k-points, with a search for the band edges over many further k-points): 12 s on 16 vCPUs (AMD EPYC).", "Together these used 13 vCPU-minutes."]}}